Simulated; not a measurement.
{"formula": "SrYPuO6", "space_group": "P-31c", "property": "orbital make-up of the electronic states", "method": {"name": "r²SCAN+U (U = 1 eV on Pu), with Löwdin's projections of the states", "program": "dft", "known_error": "We haven't tested it with a U on an f shell, and without a U another choice of orbitals often changes a share by 10 to 60% of itself, and typically moves a centre by 0.1 eV, or by 0.3 for an early metal's d and 0.7 for a metal's p."}, "notes": ["The DFT code projects the states on free atoms' orbitals, made orthogonal by Löwdin's method, and our own script averages over energy, so counts and shares are approximate.", "A shell's centre is the mean energy of the middle 80% of its filled states, over all its element's atoms, and its marks are the means around their 10% and 90% points. Its count includes its share of the bonds, so a formally empty shell has one too.", "What a shell has below the lowest energy that is counted, as in the 2s bands of N, O and F, is left out, so its count can be short.", "Energies are from the valence-band top, and states are counted down to −12 eV. A shell may have gaps between its marks, so its centre is a mean and needn't be a level. Weight in a distant band can pull a mark far out, and the centre too.", "The U lowers the filled states of the shell that it acts on and raises the empty ones, so these figures depend on its size.", "In reality the 5f states of Pu are much changed by spin–orbit coupling and by correlation, which are left out, so their figures are only a rough guide.", "The shares of the highest filled and the lowest empty state are means over any states that are degenerate with them. Those within 0.3 eV can differ, since a flatter band nearby can outweigh that state.", "The rest of the states lies in shells that aren't named, such as most elements' outer s, or in no orbital, as between the atoms. Most metals' empty p shells aren't projected on, so their neighbours' counts and shares take in part of that weight.", "The empty d shell of Sr is projected on for the shares, and not for the counts.", "The d shells of Sr, Y and Pu are wide enough to take in part of the neighbours' states, so their weight in the filled states can be too high.", "The remaining notes are on the crystal's structure and ground state.", "With spin–orbit coupling a gap in r²SCAN+U is usually too narrow, so it needn't be nearer the real one than the gap without.", "r²SCAN+U can choose the wrong magnetic order, or give one to a crystal that really has none."], "caution": "The crystal's structure or ground state is in some doubt; see the notes after the results.", "values": {"filled_shells": {"Y 4d": {"electrons_per_atom": 1.1, "centre_eV": -2.16, "lower_mark_eV": -3.4, "upper_mark_eV": -0.6}, "Pu 6d": {"electrons_per_atom": 1.6, "centre_eV": -3.07, "lower_mark_eV": -3.5, "upper_mark_eV": -2.2}, "Pu 5f": {"electrons_per_atom": 4.7, "centre_eV": -1.72, "lower_mark_eV": -2.7, "upper_mark_eV": -0.6}, "O 2p": {"electrons_per_atom": 4.7, "centre_eV": -1.82, "lower_mark_eV": -3.3, "upper_mark_eV": -0.4}}, "shares_within_0.3_eV_of_the_valence_band_top_percent": {"O 2p": 84, "Pu 5f": 7, "Sr 4d": 1, "Y 4d": 1, "the rest": 7}, "shares_within_0.3_eV_of_the_conduction_band_bottom_percent": {"Pu 5f": 77, "O 2p": 18, "Y 4d": 1, "Sr 4d": 1, "the rest": 2}, "shares_of_the_highest_filled_state_percent": {"O 2p": 90, "Pu 5f": 6, "the rest": 4}, "shares_of_the_lowest_empty_state_percent": {"Pu 5f": 80, "O 2p": 14, "Y 4d": 2, "Sr 4d": 2, "the rest": 2}, "other_spins_edge_below_the_valence_band_top_eV": 0.08, "other_spins_edge_above_the_conduction_band_bottom_eV": 0.2, "top_and_bottom_have_opposite_spins": false}, "structure": {"cell": {"a": 5.771, "c": 10.028}, "sites": [["Sr", "2b", 0, 0, 0], ["Y", "2c", "1/3", "2/3", 0.25], ["Pu", "2d", "2/3", "1/3", 0.25], ["O", "12i", 0.0335, 0.3832, 0.6423]], "relaxed_in": "r²SCAN+U (U = 1 eV on Pu)", "starting_structure": "a calculated one from the Alexandria database"}, "ground_state": {"method": "r²SCAN+U", "program": "dft", "energy_above_hull_meV_per_atom": 89, "magnetic_order": "ferromagnetic", "kind_of_order_is_decided_in_this_method": false}, "notes_on_the_results": {"notes": ["The remaining notes are on the crystal's structure and ground state.", "The ground state's moments on plutonium are the spins alone, without the orbital moments that spin–orbit coupling brings. The real moments on plutonium, and their order, may be quite different, or they may vanish.", "The magnetic order is undecided, since the lowest states are too close to rank with confidence.", "The gap depends on the order: in r²SCAN+U and on the same k-points, another state, with opposed spins and no net moment, has a gap that is 0.08 eV wider.", "The electrons with a U may settle in several states, and this is the lowest that a search found in this cell."]}, "run_times": {"this_property": ["r²SCAN+U single point with density of states, 2 runs (18 atoms, 75 k-points, 726-point k-mesh for the density of states, spin-polarised): 61 to 77 s each on 16 vCPUs (Intel Xeon).", "Of these, the runs added for the analysis of the shells (methods run: r²SCAN+U) used 16 vCPU-minutes.", "Of these, the runs added for the analysis of the band edges (methods run: r²SCAN+U) used 21 vCPU-minutes.", "A calculation may also rest on runs that weren't added for it."]}}